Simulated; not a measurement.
{"formula": "HgGeS", "space_group": "Pmmn", "property": "lattice thermal conductivity", "of": {"temperature_K": 300}, "method": {"name": "harmonic phonons by finite displacements in r²SCAN+rVV10", "program": "Our DFT code for the forces and phonopy 4.13 for the interpolation, with our own scripts for the force constants and sums", "known_error": "In our tests of r²SCAN, 11 of 136 crystals with a measured structure had an imaginary mode, and in 7 crystals whose lowest mode was at 20i to 73i cm⁻¹, VASP's lay within 9 cm⁻¹ of it."}, "notes": ["The electrons are smeared by 0.15 eV, which weakens any anomaly that comes from the Fermi surface.", "In a metal an imaginary mode can depend on the functional: in our test on a compound without moments, one of about 70i cm⁻¹ in r²SCAN was a real 75 in PBEsol.", "The k-points can move a metal's low modes far: in our tests a denser mesh raised one by half in one metal, and made a large imaginary one real in another.", "The values leave out spin–orbit coupling."], "caution": "Some of these results are doubtful; see the notes after them.", "structure": {"origin_choice": 2, "cell": {"a": 3.516, "b": 5.369, "c": 7.551}, "sites": [["Hg", "2a", 0.25, 0.25, 0.0412], ["Ge", "2b", 0.25, 0.75, 0.6125], ["S", "2a", 0.25, 0.25, 0.6069]], "relaxed_in": "r²SCAN+rVV10", "starting_structure": "a calculated one from the Alexandria database"}, "values": {"conductivity_W_per_m_K": null}, "ground_state": {"method": "r²SCAN+rVV10", "program": "our DFT code", "energy_above_hull_meV_per_atom": 83, "magnetic_order": "none"}, "notes_on_the_results": {"notes": ["No conductivity was calculated, since the Boltzmann equation needs every phonon to be real.", "The imaginary modes weren't calculated again with more k-points, although too few can make one where the bands are steep.", "There are imaginary modes at 4 of the 8 wavevectors that were calculated. The lowest calculated mode is 125i cm⁻¹ at Γ. It has 73% of its kinetic energy on S and 26% on Ge, and moves the atoms mostly along b. S moves furthest. So the crystal, as calculated, would distort at 0 K, unless zero-point motion prevents it. Heat can make such a structure stable, which harmonic phonons can't show.", "The remaining notes are on the crystal's structure and ground state.", "The crystal's relaxation began in space group P2_1/m with 6 atoms in the primitive cell, and ended within 0.03 Å of the higher symmetry of space group Pmmn."]}, "run_times": {"this_property": ["Our DFT code, r²SCAN+rVV10 single point (6 atoms, 768 k-points): 22 s on 4 vCPUs (AMD EPYC).", "Our DFT code, r²SCAN+rVV10 single point, 27 runs: from 18 s (6 atoms, 768 k-points) to 69 s (12 atoms, 384 k-points) on 16 vCPUs (AMD EPYC), summing to 15 min.", "phonopy, phonon spectrum and thermal properties from given force constants (6 atoms): 3 s on 4 vCPUs (AMD EPYC).", "phonopy, phonon density of states from given force constants (6 atoms): 3 s on 4 vCPUs (AMD EPYC).", "Together these used 4.1 vCPU-hours."]}}